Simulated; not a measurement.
{"formula": "Na2UO2Cl4", "space_group": "C2/m", "property": "Bader charges", "method": {"name": "r²SCAN+rVV10, with Bader's analysis of the density", "program": "our DFT code", "known_error": "In our tests on over 100 crystals, our DFT code's and VASP's mean charges of an element differed by 0.01 e in the median, and by about 0.3 e at most, in perchlorates, where our DFT code's match a calculation with all the electrons."}, "notes": ["A Bader charge is not an oxidation state: in a salt it's usually smaller, and in an alloy it also counts how the atoms share the space.", "Our own script averages the atoms' charges, and gives any maximum of the density on a bond between two like atoms of a non-metal or metalloid to those atoms.", "The values leave out spin–orbit coupling.", "The remaining notes are on the crystal's structure and ground state.", "Where empty 5f levels set the gap, that in r²SCAN+rVV10 can be far narrower than a hybrid functional's, and we haven't tested it against measurement.", "With spin–orbit coupling a gap in r²SCAN+rVV10 is usually too narrow, so it needn't be nearer the real one than the gap without."], "structure": {"cell": {"a": 11.469, "b": 7.446, "c": 6.308, "beta": 106.11}, "sites": [["Na", "4i", 0.2249, 0, 0.6258], ["U", "2a", 0, 0, 0], ["O", "4i", 0.1324, 0, 0.904], ["Cl", "8j", 0.098, 0.244, 0.3062]], "relaxed_in": "r²SCAN+rVV10", "starting_structure": "a calculated one from the Alexandria database"}, "values": {"mean_charges_e": {"Na": 0.9, "U": 2.9, "O": -0.95, "Cl": -0.7}, "mean_basin_volumes_Å3": {"Na": 9.8, "U": 16.1, "O": 19.1, "Cl": 35.4}}, "ground_state": {"method": "r²SCAN+rVV10", "program": "our DFT code", "energy_above_hull_meV_per_atom": 57, "magnetic_order": "none"}, "notes_on_the_results": {"notes": ["The basins leave out 17% of the cell, where the density is under 0.001 electrons per bohr³."]}, "run_times": {"this_property": ["Our DFT code, r²SCAN+rVV10 single point with Bader charges (9 atoms, 150 k-points): 43 s on 4 vCPUs (AMD EPYC)."]}}